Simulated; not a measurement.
{"formula": "CaAg3Cl6", "space_group": "P-1", "property": "refractive index and optical absorption", "method": {"name": "r²SCAN+rVV10 by independent particles, moved to HSE06's gap, without excitons, local fields, phonons or spin–orbit coupling", "program": "dft", "known_error": "We have no test on magnets, and in our tests on 54 other crystals with direct gaps over 1.2 eV, it missed the refractive index measured below the gap by 3% on average."}, "notes": ["The onsets share the error of HSE06's gap. We have no test on such magnets, and in our tests on 44 magnetic insulators of 3d metals HSE06 missed the measured gap by 0.7 eV on average.", "The remaining notes are on the crystal's structure and ground state.", "r²SCAN+rVV10 can choose the wrong magnetic order, or give one to a crystal that really has none."], "caution": "Some of these results are doubtful; see the notes after them.", "values": {"refractive_index_at_long_wavelengths": 2.99, "electronic_permittivity": 8.93, "refractive_index_at_589_nm": 1.57, "refractive_index_at_589_nm_by_polarisation": {"at 30° from a": 1.2, "at 13° from c": 1.82, "at 63° from a": 1.83}, "birefringence_at_long_wavelengths": 1.962, "birefringence_at_589_nm": 0.627, "abbe_number": null, "onset_of_direct_absorption_at_1_per_μm_eV": 0.8, "onset_above_band_gap_eV": 0.09, "onset_of_direct_absorption_at_10_per_μm_eV": 0.82, "direct_absorption_at_589_nm_per_μm": 9.6, "efficiency_of_an_ideal_solar_cell_0.5_μm_thick_by_direct_absorption_percent": 21.4}, "structure": {"cell": {"a": 6.614, "b": 6.706, "c": 7.067, "alpha": 65.36, "beta": 89.97, "gamma": 62.27}, "sites": [["Ag", "1a", 0, 0, 0], ["Ag", "2i", 0.3097, 0.3938, 0.9355], ["Ca", "1f", 0.5, 0, 0.5], ["Cl", "2i", 0.095, 0.1515, 0.2399], ["Cl", "2i", 0.2438, 0.1491, 0.7689], ["Cl", "2i", 0.3983, 0.4836, 0.2508]], "relaxed_in": "r²SCAN+rVV10", "starting_structure": "a calculated one from the Alexandria database"}, "ground_state": {"method": "r²SCAN+rVV10", "program": "dft", "energy_above_hull_meV_per_atom": 62, "magnetic_order": "antiferromagnetic"}, "notes_on_the_results": {"notes": ["Every transition is moved up by 0.58 eV, which makes the least direct gap 0.80 eV, as in HSE06. The band gap in HSE06 is 0.71 eV, and without phonons nothing is absorbed between the two.", "The transition across r²SCAN+rVV10's least direct gap is weak: its Kane energy 2|p|²/m is 0.04 eV, as a mean over polarisations. No transition at that point up to 3.0 eV higher has a mean Kane energy of 1 eV. But absorption is strong just above that gap, so the transition across the least direct gap doesn't describe the edge.", "The polarisations' onsets lie close together: their spread, from where one reaches 1 per μm to where all do, is 0.02 eV.", "Up to 8 eV, the mean ε₂, smoothed by 0.1 eV, has peaks of 22 at 0.9 eV, 1.4 at 2.0 eV and 1.5 at 3.3 eV.", "Light of 589 nm lies above the direct gap, so the index there is the real part of a complex one, which we haven't tested and which can change fast with the wavelength. The mean index doesn't rise from 656 nm to 486, where it is 1.81 and 1.72, so it has no Abbe number.", "Sunlight (AM1.5G) offers 60.0 mA/cm² above the band gap of 0.71 eV, of which a film 500 nm thick on a mirror, with no reflection at its front, absorbs 53.5 by direct transitions. With only the radiative loss of a perfect absorber with that gap, a film's efficiency would be 21.4%. That is as uncertain as the absorption near the edge.", "The shift exceeds the gap that it corrects, so the strength of the absorption near the edge is uncertain. Where that absorption is strong, the index is uncertain too, even at long wavelengths. In a magnet one shift for all transitions is crude, and those within an ion's own shell, which colour many such crystals, are missing.", "The remaining notes are on the crystal's structure and ground state.", "In r²SCAN+rVV10, a gap as narrow as this crystal's is often half the real one, or less."]}, "run_times": {"this_property": ["HSE06 single point with band energies, 7 runs (20 atoms, 18 k-points, spin-polarised): from 47 s (bands at 7 k-points) to 2.6 min (bands at 15 k-points) on 16 vCPUs, summing to 12 min.", "PBEsol+U single point, 2 runs (20 atoms, 8 k-points, spin-polarised): 20 to 22 s each on 4 vCPUs (Intel Xeon).", "PBEsol+U search for the lowest filling of the orbitals (20 atoms, 8 k-points, spin-polarised, light settings): 26 s on 4 vCPUs (Intel Xeon).", "r²SCAN+rVV10 single point with independent-particle optics (20 atoms, 192 k-points, 96-point k-mesh for the optics, 209 bands, k·p interpolation between the k-points, spin-polarised): 4.2 min on 16 vCPUs (Intel Xeon).", "r²SCAN+rVV10 single point with independent-particle optics (20 atoms, 192 k-points, 1 k-point for the optics, 36 empty bands, spin-polarised): 2.6 min on 16 vCPUs (Intel Xeon).", "Together these used 5.0 vCPU-hours."]}}